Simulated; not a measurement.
{"formula": "PrMgNi4", "space_group": "F-43m", "property": "magnetic moments under pressure", "method": {"name": "r²SCAN, from cells of slightly less and more volume with the shape and atoms relaxed, at 0 K", "program": "our DFT code", "known_error": "In our tests of r²SCAN on three strongly magnetic metals, the net moment's fall with pressure was within 12% of the measured one in two of them, but three times too small in YFe₂, and in 29 crystals whose d ln m/d ln V was 1 or more, another meta-GGA found no magnetic order in half, and typically differed by a factor of two in the rest; none of those tests used our PAW files with 4f in the core."}, "notes": ["The remaining notes are on the crystal's structure and ground state.", "Pr is calculated as trivalent, with its 4f electrons held in the core, so their moment and levels are left out. Its PAW file is pslibrary's, regenerated with an added f projector that was set by agreement with VASP."], "caution": "The crystal's structure or ground state is in some doubt; see the notes after the results.", "structure": {"cell": {"a": 7.058}, "sites": [["Pr", "4a", 0, 0, 0], ["Mg", "4c", 0.25, 0.25, 0.25], ["Ni", "16e", 0.6231, 0.6231, 0.6231]], "relaxed_in": "r²SCAN", "starting_structure": "a calculated one from the Materials Project"}, "values": {"log_moment_slope_with_log_volume": 2.58, "hydrostatic_bulk_modulus_GPa": 123}, "ground_state": {"method": "r²SCAN", "program": "our DFT code", "energy_above_hull_meV_per_atom": 0, "magnetic_order_without_4f_moments": "ferromagnetic", "kind_of_order_is_decided_in_this_method": false}, "notes_on_the_results": {"notes": ["With 2% less and more volume (steps of 0.02 in ln V), and the shape and atoms relaxed, in the same magnetic order, the pressure changes by +2.56 and −2.34 GPa, which is a bulk modulus of 123 GPa.", "The integral of the spin density's size, which is 0.19 μB per atom, changes by −5.39% when squeezed and by +4.94% when stretched, so d ln m/d ln V is 2.58. The net moment changes by −0.023 and +0.019 μB per formula unit.", "The remaining notes are on the crystal's structure and ground state.", "The magnetic order is undecided, since the lowest states are too close to rank with confidence. DFT often gives a metal weak moments, outside its 4f shells, that the real one lacks, so this one's may not be real."]}, "run_times": {"this_property": ["Our DFT code, r²SCAN relaxation in a fixed cell, 3 runs (6 atoms, 1,024 k-points, spin-polarised): from 9 s (1 step) to 14 s (3 steps) on 16 vCPUs (AMD EPYC), summing to 37 s."]}}